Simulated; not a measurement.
{"formula": "AgCd", "space_group": "Pm-3m", "property": "Bader charges", "method": {"name": "r²SCAN, with Bader's analysis of the density", "program": "our DFT code", "known_error": "In our tests on over 100 crystals, our DFT code's and VASP's mean charges of an element differed by 0.01 e in the median, and by about 0.3 e at most, in perchlorates, where our DFT code's match a calculation with all the electrons."}, "notes": ["A Bader charge is not an oxidation state: in a salt it's usually smaller, and in an alloy it also counts how the atoms share the space.", "Our own script averages the atoms' charges, and gives any maximum of the density on a bond between two like atoms of a non-metal or metalloid to those atoms.", "Electrons between the atoms, as in an electride, count as an atom's unless the density has a maximum there."], "structure": {"cell": {"a": 3.345}, "sites": [["Ag", "1a", 0, 0, 0], ["Cd", "1b", 0.5, 0.5, 0.5]], "relaxed_in": "r²SCAN", "starting_structure": "a measured one from the Crystallography Open Database"}, "values": {"mean_charges_e": {"Ag": -0.24, "Cd": 0.24}, "mean_basin_volumes_Å3": {"Ag": 19.2, "Cd": 18.2}}, "ground_state": {"method": "r²SCAN", "program": "our DFT code", "energy_above_hull_meV_per_atom": 0, "magnetic_order": "none"}, "run_times": {"this_property": ["Our DFT code, r²SCAN single point with Bader charges (2 atoms, 5,488 k-points): 4 s on 4 vCPUs (AMD EPYC)."]}}